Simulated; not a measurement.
{"formula": "K3CuF6", "space_group": "P-1", "property": "magnetic ground state among collinear orders", "method": {"name": "r²SCAN", "program": "dft", "known_error": "On insulators without a U in our tests, it told rightly whether a magnet has a net moment or is an antiferromagnet in 124 of 135, missed measured ordered moments by 0.4 μB on average, and gave an order to 9 of 22 that really have none. Its competing phases and elements may have used any of our builds. Put on one zero, their energies agreed within 0.13 meV per atom in nine of ten, but about one magnetic run in fifty ended in another state."}, "notes": ["The moments are spins alone, and a site's is that within a sphere whose radius is about 0.4 of its atom's shortest bond.", "A label such as F1 counts that element's sites, in the structure's order."], "caution": "Some of these results are doubtful; see the notes after them.", "values": {"magnetic_order": "antiferromagnetic", "kind_of_order_is_decided_in_this_method": true, "net_moment_μB_per_formula_unit": 0.0, "site_moments_μB": {"Cu": [1.22, -1.22], "F1": [0.12, -0.12], "F2": [0.13, -0.13], "F3": [0.13, -0.13]}, "list_of_orders": [{"order": "the ground state's order (spins opposed in none of the Cu–Cu pairs at 5.94 Å, all at 5.99 Å and none at 6.16 Å)", "energy_meV_per_magnetic_atom": -0.7}, {"order": "spins opposed in all of the Cu–Cu pairs at 5.94 Å, all at 5.99 Å and all at 6.16 Å", "energy_meV_per_magnetic_atom": -0.7}, {"order": "spins opposed in none of the Cu–Cu pairs at 5.94 Å, none at 5.99 Å and all at 6.16 Å", "energy_meV_per_magnetic_atom": -0.6}, {"order": "spins opposed in all of the Cu–Cu pairs at 5.94 Å, none at 5.99 Å and none at 6.16 Å", "energy_meV_per_magnetic_atom": -0.5}, {"order": "parallel spins", "energy_meV_per_magnetic_atom": 0}]}, "structure": {"cell": {"a": 5.935, "b": 5.992, "c": 6.156, "alpha": 62, "beta": 61.7, "gamma": 60.52}, "sites": [["K", "1a", 0, 0, 0], ["K", "2i", 0.2481, 0.2493, 0.2679], ["Cu", "1h", 0.5, 0.5, 0.5], ["F", "2i", 0.2371, 0.3308, 0.6679], ["F", "2i", 0.2436, 0.7831, 0.6449], ["F", "2i", 0.3789, 0.6893, 0.2048]], "relaxed_in": "r²SCAN", "starting_structure": "a calculated one from the Alexandria database"}, "ground_state": {"method": "r²SCAN", "program": "dft", "energy_above_hull_meV_per_atom": 0}, "notes_on_the_results": {"notes": ["By their coarse meshes of k-points, the list's energies can be several meV off.", "The lowest orders that were compared lie within 1 meV per magnetic atom of each other, so in this method the crystal would order only below about 10 K, if at all, unless other pairs of spins couple more strongly.", "Spins are parallel out to 5.94 Å, and opposed in all of the Cu–Cu pairs at 5.99 Å and in all at 6.01 Å. The spins form alternating (010) layers, 5.0 Å apart.", "This is the lowest state found from nine collinear starts. The list's distances and energies, per Cu, are from rougher runs with fewer k-points, on the structure relaxed from parallel spins. With the full k-points, and relaxed only where that promised a gain, this state lies 0.7 meV per Cu below parallel spins. Relaxing this order promised next to no gain, so its structure is the one to which the parallel start relaxed. The list leaves out further states, from 0.0 up.", "Without a U, the gap in r²SCAN of a compound with moments on an open d shell can be several times too narrow."]}}